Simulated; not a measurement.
{"formula": "Hg2CdS3", "space_group": "Cc", "property": "piezoelectric response", "method": {"name": "r²SCAN+rVV10, from the Berry phases and stresses of strained cells, the Born charges and the vibrations at Γ, at 0 K, with the response to a field in r²SCAN", "program": "dft", "known_error": "In our tests of r²SCAN on three crystals like wurtzite, d₃₃ was 2 to 20% from the measured one, and a soft crystal's coefficients, or those whose electrons' and atoms' parts largely cancel, can be much further off."}, "notes": ["The coefficients are the independent ones of one domain, in Voigt's notation, with x along a and y in the plane of a and b. e is for a held strain, and d for a free crystal.", "The values leave out spin–orbit coupling."], "caution": "Some of these results are doubtful; see the notes after them.", "values": {"largest_longitudinal_e_C_per_m2": 0.7, "largest_longitudinal_d_pC_per_N": 16.4, "largest_shear_d_pC_per_N": 28.4, "size_of_hydrostatic_d_pC_per_N": 0.1, "largest_longitudinal_g_mV_m_per_N": 95.4, "largest_thickness_coupling_k2_percent": 3.4, "largest_shear_thickness_coupling_k2_percent": 10.0, "largest_clamped_film_e31f_C_per_m2": 0.73, "largest_harvesting_figure_GPa": 3.3, "e_C_per_m2": {"e11": 0.47, "e12": -0.49, "e13": 0.02, "e15": 0.34, "e24": 0.34, "e26": -0.46, "e31": 0.34, "e32": 0.36, "e33": -0.7, "e35": -0.01}, "d_pC_per_N": {"d11": 11.2, "d12": -11.6, "d13": 0.4, "d15": 15.3, "d24": 17.0, "d26": -20.9, "d31": 8.0, "d32": 8.5, "d33": -16.4, "d35": -0.4}, "elastic_constants_GPa": {"C11": 86.1, "C12": 52.9, "C13": 48.3, "C22": 86.1, "C23": 48.4, "C33": 91.2, "C44": 11.9, "C55": 12.0, "C66": 16.8, "C15": 6.6, "C25": -6.7, "C35": -0.2, "C46": -6.7}}, "structure": {"cell": {"a": 7.2, "b": 12.468, "c": 7.207, "beta": 109.52}, "sites": [["Hg", "4a", 0.0004, 0.0831, -0.0008], ["Hg", "4a", 0, 0.2507, 0.5], ["Cd", "4a", 0.4993, 0.0834, 0.4988], ["S", "4a", 0.3727, 0.4163, 0.1234], ["S", "4a", 0.3766, 0.0818, 0.1264], ["S", "4a", 0.3762, 0.249, 0.624]], "relaxed_in": "r²SCAN+rVV10", "starting_structure": "a calculated one from the Alexandria database"}, "ground_state": {"method": "r²SCAN+rVV10", "program": "dft", "energy_above_hull_meV_per_atom": 32, "magnetic_order": "none"}, "notes_on_the_results": {"notes": ["The longitudinal e is largest in size along (x, y, z) = (0.00, 0.00, 1.00), at −0.70 C/m². Of that, +0.96 comes from the electrons with the atoms held, and −1.66 from the atoms' shifts, to which the vibration at 190 cm⁻¹ (84% S, by kinetic energy) gives −1.42.", "A plate's most nearly longitudinal thickness vibration has a coupling k² of up to 3.4%, with the plate's normal along (x, y, z) = (0.00, 0.00, 1.00). Along it, the static permittivity with the cell held is 17.5, and the stiffness against stretching is 91 GPa. A shear thickness vibration's k² is up to 10.0%, with the normal along (x, y, z) = (−0.29, 0.50, 0.82). Its motion is along (x, y, z) = (−0.41, 0.71, −0.58), with an e of 0.60 C/m² in size and a stiffness at zero field of 21.3 GPa. The static permittivity along that normal is 17.4.", "In a film that its substrate holds in the plane, the transverse coefficient e₃₁,f, which is the charge on its faces for a stretch in the plane, is up to 0.73 C/m² in size, with the film's normal along (x, y, z) = (0.02, 0.00, 1.00). With that normal, e₃₁,f is +0.73 C/m² for a stretch along (x, y, z) = (0.00, 1.00, 0.00), against +0.71 for one across that. Of the +0.73, −0.99 comes from the electrons with the atoms held, and +1.72 from the atoms' shifts, to which the vibration at 190 cm⁻¹ (84% S, by kinetic energy) gives +1.56. The harvesting figure e₃₁,f²/ε is up to 3.3 GPa, with the normal along (x, y, z) = (0.02, 0.00, 1.00), where the film's relative permittivity is 18.1.", "In size, the largest longitudinal d is 16.4 pC/N, along (x, y, z) = (0.00, 0.00, 1.00). The largest voltage coefficient g of a plate with electrodes on its faces, which is d over the free crystal's permittivity, both along its normal, is 95.4 mV m/N, along (x, y, z) = (0.94, 0.00, 0.33). The largest shear coefficient of any cut is 28.4 pC/N in size, with the field along (x, y, z) = (−0.82, 0.00, 0.58), and the shear in the plane normal to the field. The hydrostatic coefficient, which is the polarisation that an equal pressure on all sides gives, is 0.1 pC/N in size.", "The lowest vibration at Γ, at 19 cm⁻¹, is too near zero to tell whether the crystal would distort.", "The remaining notes are on the crystal's structure and ground state.", "In r²SCAN+rVV10, a gap as narrow as this crystal's is often half the real one, or less."]}, "run_times": {"this_property": ["r²SCAN+rVV10 finite-difference Γ-point phonons with their ground state (12 atoms, 135 k-points): 4.9 min on 16 vCPUs (AMD EPYC).", "r²SCAN DFPT permittivity and Born charges with their ground state (12 atoms, 135 k-points, further k-points of its own for the field's response): 2.2 min on 16 vCPUs (AMD EPYC).", "r²SCAN+rVV10 single point with Berry-phase polarisation, 9 runs (12 atoms, 7×7×7 k-mesh): 97 s to 3.3 min each on 16 vCPUs (AMD EPYC), summing to 21 min.", "Together these used 7.5 vCPU-hours."]}}